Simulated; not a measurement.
{"formula": "BaZnMnSe3", "space_group": "Cmcm", "property": "phonon spectrum", "method": {"name": "harmonic phonons by finite displacements in r²SCAN+rVV10", "program": "The DFT code for the forces and phonopy 4.13 for the interpolation, with our own scripts for the force constants and sums", "known_error": "In our tests of r²SCAN on magnetic insulators, mostly with a U, the highest optical frequency at Γ, without any longitudinal shift, was typically 1% from the measured one and at worst 35% (17 crystals), and the entropy, which lacks the spins' part, up to 22% too low (4)."}, "notes": ["The force constants are from frozen waves at 6 distinct wavevectors, on a superlattice that is at least 8 Å across.", "The LO–TO splitting is from Born charges and ε∞ found by perturbation theory with PBEsol+U, on the crystal as relaxed in PBEsol+U, with a U of 3.9 eV on Mn, so the longitudinal modes and the highest frequency are less sure than the rest.", "The optical frequencies at Γ are without the shift of the longitudinal modes.", "On a superlattice under 10 Å across the displacements may be off by 5% or more, since it has few of the long waves on which they rest.", "The sums over the modes are given whether or not the crystal survives to each temperature, and leave out anharmonicity, thermal expansion and the spins' part.", "An instability between the calculated wavevectors could be missed, as could a weak one to a uniform strain.", "The Debye temperature is that of a Debye spectrum with the same mean frequency, and can lie far from the usual one, which rests on the sound waves.", "The dispersion's lines are in the reciprocal axes of the conventional cell, and run from Γ up to the wave that doubles the primitive cell. A point with * is interpolated, which is least sure for the lowest branches, and can make a real mode imaginary. At ζ = 0 the longitudinal modes have their shift for that direction. On a superlattice under 10 Å across, a low mode with * can be off by half or more, as one was in our test of HfVGe.", "Wavevectors q are in the reciprocal axes of the conventional cell. After ≡ comes the shortest equivalent one.", "The remaining notes are on the crystal's structure and ground state.", "Without a U, the gap in r²SCAN+rVV10 of a compound with moments on an open d shell can be several times too narrow.", "r²SCAN+rVV10 can choose the wrong magnetic order, or give one to a crystal that really has none."], "structure": {"cell": {"a": 4.112, "b": 13.949, "c": 10.289}, "sites": [["Ba", "4c", 0, 0.2488, 0.25], ["Zn", "4c", 0, 0.5322, 0.25], ["Mn", "4a", 0, 0, 0], ["Se", "4c", 0, 0.9322, 0.25], ["Se", "8f", 0, 0.371, 0.5547]], "relaxed_in": "r²SCAN+rVV10", "starting_structure": "a calculated one from the Open Quantum Materials Database"}, "values": {"has_imaginary_modes": false, "highest_frequency_cm-1": 243, "optical_frequencies_at_gamma_cm-1": [45, 48, 56, 67, 67, 80, 82, 85, 86, 91, 92, 98, 100, 102, 104, 105, 107, 107, 112, 132, 133, 144, 148, 156, 162, 179, 181, 187, 189, 209, 225, 230, 231], "highest_longitudinal_frequency_at_gamma_cm-1": 242, "frequencies_at_zone_boundary_cm-1": {"q = (0, 0, 1/2)": [25, 25, 33, 33, 55, 55, 70, 70, 72, 72, 87, 87, 97, 97, 98, 98, 102, 102, 106, 106, 111, 111, 126, 126, 154, 154, 175, 175, 182, 182, 188, 188, 216, 216, 239, 239], "q = (1, 0, 0) ≡ (0, 1, 0)": [26, 43, 48, 48, 56, 65, 66, 68, 72, 75, 80, 82, 82, 93, 97, 98, 99, 100, 102, 109, 112, 113, 136, 140, 145, 154, 159, 163, 185, 187, 188, 189, 205, 221, 234, 243], "q = (1, 0, 1/2) ≡ (0, 1, 1/2)": [42, 42, 55, 55, 63, 63, 63, 63, 74, 74, 82, 82, 83, 83, 96, 96, 102, 102, 110, 110, 111, 111, 124, 124, 152, 152, 170, 170, 187, 187, 188, 188, 213, 213, 237, 237], "q = (1/2, 1/2, 0)": [47, 47, 60, 68, 69, 72, 75, 80, 80, 86, 90, 94, 96, 99, 101, 111, 112, 121, 122, 124, 126, 130, 131, 147, 147, 147, 148, 150, 187, 189, 195, 199, 207, 210, 219, 230], "q = (1/2, 1/2, 1/2)": [49, 49, 64, 64, 72, 72, 76, 76, 86, 86, 91, 91, 100, 100, 103, 103, 118, 118, 124, 124, 127, 127, 136, 136, 140, 140, 157, 157, 191, 191, 198, 198, 203, 203, 226, 226]}, "dispersion_cm-1": {"(ζ, 0, 0)": {"ζ = 0": [0, 0, 0, 45, 48, 56, 67, 67, 81, 82, 85, 86, 91, 92, 98, 100, 102, 104, 105, 107, 107, 132, 133, 144, 148, 155, 156, 162, 179, 181, 187, 209, 216, 225, 230, 231], "ζ = 1/2*": [46, 48, 64, 68, 69, 71, 72, 79, 80, 86, 86, 95, 95, 102, 104, 111, 113, 118, 124, 124, 124, 130, 132, 145, 147, 148, 149, 149, 187, 189, 195, 199, 207, 210, 219, 230], "ζ = 1": [26, 43, 48, 48, 56, 65, 66, 68, 72, 75, 80, 82, 82, 93, 97, 98, 99, 100, 102, 109, 112, 113, 136, 140, 145, 154, 159, 163, 185, 187, 188, 189, 205, 221, 234, 243]}, "(0, ζ, 0)": {"ζ = 0": [0, 0, 0, 45, 48, 56, 67, 67, 80, 82, 85, 86, 91, 92, 98, 100, 103, 104, 105, 107, 112, 130, 132, 136, 144, 148, 156, 170, 181, 187, 187, 189, 209, 225, 231, 242], "ζ = 1/2*": [17, 29, 43, 45, 53, 56, 59, 67, 73, 82, 84, 85, 90, 91, 96, 99, 101, 102, 108, 109, 112, 118, 134, 138, 144, 152, 155, 168, 185, 186, 187, 189, 207, 223, 233, 242], "ζ = 1": [26, 43, 48, 48, 56, 65, 66, 68, 72, 75, 80, 82, 82, 93, 97, 98, 99, 100, 102, 109, 112, 113, 136, 140, 145, 154, 159, 163, 185, 187, 188, 189, 205, 221, 234, 243]}, "(0, 0, ζ)": {"ζ = 0": [0, 0, 0, 46, 48, 56, 67, 67, 80, 82, 85, 86, 91, 95, 100, 100, 102, 104, 105, 107, 107, 112, 133, 136, 148, 156, 162, 179, 181, 182, 187, 189, 209, 230, 231, 240], "ζ = 1/4*": [12, 18, 28, 41, 44, 62, 65, 68, 77, 80, 86, 87, 93, 98, 98, 100, 101, 102, 105, 107, 109, 112, 129, 131, 150, 155, 168, 179, 180, 183, 187, 188, 211, 223, 236, 240], "ζ = 1/2": [25, 25, 33, 33, 55, 55, 70, 70, 72, 72, 87, 87, 97, 97, 98, 98, 102, 102, 106, 106, 111, 111, 126, 126, 154, 154, 175, 175, 182, 182, 188, 188, 216, 216, 239, 239]}}, "density_of_states": {"bin_width_cm-1": 20, "percent_of_modes": [0, 2, 8, 13, 17, 16, 11, 9, 2, 9, 7, 6, 0]}, "mean_frequency_cm-1": 123, "mean_frequency_by_element_cm-1": {"Ba": 81, "Zn": 148, "Mn": 116, "Se": 130}, "debye_temperature_of_the_mean_frequency_K": 235, "widest_gap_cm-1": 0, "zero_point_energy_meV_per_atom": 22.8, "vibrational_free_energy_meV_per_atom": {"50 K": 22, "100 K": 16, "200 K": -10, "298 K": -47, "600 K": -206, "1000 K": -475}, "vibrational_entropy_J_per_K_mol_atoms": {"50 K": 6.2, "100 K": 16.8, "200 K": 31.6, "298 K": 41.1, "600 K": 58.2, "1000 K": 70.9}, "isochoric_heat_capacity_J_per_K_mol_atoms": {"50 K": 11.1, "100 K": 19.1, "200 K": 23.2, "298 K": 24.1, "600 K": 24.7, "1000 K": 24.9}, "isochoric_specific_heat_at_298_K_J_per_g_K": 0.292, "mean_on_site_force_constant_N_per_m": {"Ba": 62, "Zn": 101, "Mn": 49, "Se": 91}, "rms_displacement_along_one_axis_at_298_K_Å": {"Ba": 0.118, "Zn": 0.108, "Mn": 0.126, "Se": 0.105}, "rms_displacement_along_one_axis_at_0_K_Å": {"Ba": 0.043, "Zn": 0.047, "Mn": 0.055, "Se": 0.045}, "rms_displacement_by_axis_at_298_K_Å": {"Ba": {"a": 0.094, "b": 0.106, "c": 0.147}, "Zn": {"a": 0.104, "b": 0.108, "c": 0.113}, "Mn": {"a": 0.122, "b": 0.143, "c": 0.111}, "Se": {"a": 0.104, "b": 0.108, "c": 0.103}}}, "ground_state": {"method": "r²SCAN+rVV10", "program": "dft", "energy_above_hull_meV_per_atom": 48, "magnetic_order": "antiferromagnetic"}, "notes_on_the_results": {"notes": ["The zone's boundary is listed only where a wave doubles the cell. The softest mode there has 45% of its kinetic energy on Se and 35% on Ba, and moves the atoms mostly along b. Ba moves furthest.", "The spectrum has no gap wider than 6 cm⁻¹.", "The forces are those of its calculated antiferromagnetic order at 0 K."]}, "run_times": {"this_property": ["r²SCAN+rVV10 single point, 55 runs (spin-polarised): from 20 s (24 atoms, 48 k-points) to 2.6 min (48 atoms, 24 k-points) on 16 vCPUs, summing to 57 min.", "PBEsol+U single point (24 atoms, 20 k-points, spin-polarised): 47 s on 4 vCPUs (Intel Xeon).", "PBEsol+U single point (24 atoms, 72 k-points, spin-polarised): 13 s on 16 vCPUs (AMD EPYC).", "PBEsol+U relaxation (24 atoms, 20 k-points, spin-polarised, 6 steps): 17 s on 16 vCPUs (AMD EPYC).", "PBEsol+U single point with band energies, 2 runs (24 atoms, 72 k-points, spin-polarised): 15 s (bands at 4 k-points) and 22 s (bands at 36 k-points) on 16 vCPUs (AMD EPYC).", "PBEsol+U DFPT permittivity and Born charges with their ground state (24 atoms, 32 k-points, further k-points of its own for the field's response, spin-polarised): 3.3 min on 16 vCPUs (AMD EPYC).", "phonopy, phonon spectrum and thermal properties from given force constants (12 atoms): 7 s on 4 vCPUs (Intel Xeon).", "phonopy, phonon density of states from given force constants (12 atoms): 3 s on 4 vCPUs (Intel Xeon).", "phonopy, phonon dispersion from given force constants (12 atoms): 2 s on 4 vCPUs (Intel Xeon).", "Together these used 16 vCPU-hours."]}}